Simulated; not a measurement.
{"formula": "Sc2Zn3Ge3", "space_group": "Pmmm", "property": "relaxed structure and formation energy", "method": {"name": "r²SCAN", "program": "dft", "known_error": "On alloys and other crystals with few anions or none in our tests, it missed measured formation enthalpies by 0.05 eV per atom and volumes by 1.5% on average. Its competing phases and elements may have used any of our builds. Put on one zero, their energies agreed within 0.13 meV per atom in nine of ten, but about one magnetic run in fifty ended in another state."}, "notes": ["A learned potential took the relaxation's first steps, and DFT finished it. No distortion of lower symmetry was looked for, except any that an order of spins or orbitals brings, so the crystal may be unstable against one.", "The hull is built from a list of measured and predicted phases of these elements, in the same method. Most of those were relaxed by a learned potential and then loosely by DFT, which in a few left the potential's cell as it was.", "In our tests the cohesive energies of 22 transition metals missed by 0.4 eV per atom on average, and a compound carries its elements' errors in proportion.", "The states at the Fermi level are averaged over about 0.1 eV.", "A label such as Zn1 counts that element's sites, in the structure's order.", "The formation energy is relative to hcp Sc (ferromagnetic in r²SCAN, unlike the real metal; the moments lower that metal by about 40 meV per Sc atom), hcp Zn and diamond Ge.", "Our list of phases has no other structure of this formula, so none was compared."], "values": {"formation_energy_eV_per_atom": -0.392, "energy_above_hull_meV_per_atom": 79, "cohesive_energy_eV_per_atom": 3.41, "band_gap_eV": 0.0, "states_at_fermi_level_per_eV_per_atom": 0.33, "unenhanced_sommerfeld_coefficient_mJ_per_K2_per_mol_of_atoms": 0.79, "density_g_per_cm3": 6.28, "volume_Å3_per_atom": 16.67, "magnetic_order": "none", "dimensions_of_bonding": 3, "is_polar": false, "nearest_neighbours_Å": {"Zn–Zn": 2.76, "Sc–Ge": 2.78, "Zn–Ge": 2.81}, "neighbours": {"Sc": "6 Ge (2 at 2.78, 2 at 2.83 and 2 at 2.86 Å) and 6 Zn at 2.91 Å [cuboctahedron]", "Zn1": "4 Zn at 2.76 Å, 4 Sc at 2.91 Å and 4 Ge at 2.91 Å [cuboctahedron]", "Zn2": "2 Zn at 2.76 Å, 6 Ge (2 at 2.81, 2 at 2.89 and 2 at 2.94 Å) and 4 Sc at 2.91 Å [cuboctahedron]", "Ge1": "8 Zn (4 at 2.81 and 4 at 2.91 Å) and 4 Sc at 2.86 Å [cuboctahedron]", "Ge2": "4 Sc at 2.78 Å, 4 Ge at 2.91 Å and 4 Zn at 2.94 Å [cuboctahedron]", "Ge3": "4 Sc at 2.83 Å, 4 Zn at 2.89 Å and 4 Ge at 2.91 Å [cuboctahedron]"}, "shortest_distances_of_other_pairs_Å": {"Sc–Sc": 3.83}, "lowest_mixture_of_other_formulas": [{"formula": "ScZnGe", "space_group": "P6_3/mmc", "share_of_atoms": 0.716, "formation_energy_eV_per_atom": -0.625, "structure_is_by_analogy": true}, {"formula": "ScZn12", "space_group": "I4/mmm", "share_of_atoms": 0.148, "formation_energy_eV_per_atom": -0.163, "structure_is_from": "the Materials Project"}, {"formula": "Ge", "share_of_atoms": 0.136}], "energy_above_that_mixture_meV_per_atom": 79}, "structure": {"cell": {"a": 4.048, "b": 4.185, "c": 7.87}, "sites": [["Sc", "2q", 0, 0, 0.257], ["Zn", "1e", 0, 0.5, 0], ["Zn", "2t", 0.5, 0.5, 0.2384], ["Ge", "1b", 0.5, 0, 0], ["Ge", "1d", 0.5, 0, 0.5], ["Ge", "1g", 0, 0.5, 0.5]], "relaxed_in": "r²SCAN", "before_relaxation": {"source": "a calculated one from the Alexandria database", "space_group": "Pmmm", "cell": {"a": 4.096, "b": 4.227, "c": 7.906}, "sites": [["Sc", "2q", 0, 0, 0.2563], ["Zn", "1e", 0, 0.5, 0], ["Zn", "2t", 0.5, 0.5, 0.2383], ["Ge", "1b", 0.5, 0, 0], ["Ge", "1d", 0.5, 0, 0.5], ["Ge", "1g", 0, 0.5, 0.5]]}}, "notes_on_the_results": {"notes": ["The relaxed crystal is itself among the listed phases, one from Alexandria.", "No lower state came from starting with parallel or opposed spins."]}, "run_times": {"relaxation_and_ground_state": ["The learned potential PET-MAD, first guess at the structure, which DFT may not use (8 atoms): 11 s on 4 vCPUs (AMD EPYC).", "r²SCAN single point, 8 runs (8 atoms): from 8 s (252 k-points, light settings) to 18 s (252 k-points, spin-polarised, light settings) on 4 vCPUs (AMD EPYC), summing to 1.7 min.", "r²SCAN single point, 4 runs (16 atoms, spin-polarised, light settings): from 8 s to 11 s (both of those: 144 k-points) on 16 vCPUs (AMD EPYC), summing to 36 s.", "r²SCAN relaxation, 2 runs (8 atoms, 5 steps): 7 s (294 k-points) and 12 s (648 k-points) on 16 vCPUs (AMD EPYC).", "r²SCAN single point with band energies (8 atoms, 336 k-points, bands at 282 k-points): 10 s on 16 vCPUs (AMD EPYC).", "Together these used 25 vCPU-minutes."]}}